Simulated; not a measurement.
{"series": "A free film of a compound in the phase monoclinic (P2₁/c) with (011) faces, 8 layers of cations thick, at its crystal's own lattice, with 1 × (HCl taken up) on each face of the cell", "what_changes": "the compound", "about": "These values are gathered from the members' own records, and the series may have further members that aren't given here. A pair of members is compared in the methods that have both. The methods disagree on it if two put it in opposite orders, each by more than any stated margin, and it's otherwise too close to tell if one is within that margin. Signs are counted likewise. A percentage is null where the mean size is within the margin. Agreement between methods doesn't show that they're right.", "quantities": [{"quantity": "the mean surface energy of its two faces, against free HCl at 0 K, in J/m²", "methods_and_checks": ["Single points, in VASP unless another code is named, on r²SCAN+rVV10 structures that the learned potential PET-MAD searched, at 0 K with static nuclei. One-shot HSE06 is HSE06's energy and levels on r²SCAN+rVV10's orbitals, without self-consistency. It hasn't been checked against measurements. A search with twice the effort, from another seed, found a lower form, by over 0.02 J/m², in 3 of 34 films with an ending or moved ions that keep their phase. The largest gain was 0.09 J/m², or 8% of their mean surface energy. The records give the forms so found, but a film with no such start may have missed as much."], "members": [{"member": "HfO2", "r²SCAN+rVV10": 0.701, "r²SCAN": 0.531, "PBEsol": 0.502, "LDA": 0.587, "one-shot HSE06": 0.436}, {"member": "ZrO2", "r²SCAN+rVV10": 0.635, "r²SCAN": 0.478, "PBEsol": 0.459, "LDA": 0.54, "one-shot HSE06": 0.397}, {"member": "Hf0.5Zr0.5O2", "r²SCAN+rVV10": 0.667, "r²SCAN": 0.503, "PBEsol": 0.48, "LDA": 0.563, "one-shot HSE06": 0.415}], "agreement": {"margin": 0.02, "all methods": {"on_each_member's_sign": {"agree": 3, "disagree": 0}, "on_each_pair's_order": {"agree": 2, "disagree": 0, "too_close_to_tell": 1}}, "r²SCAN against r²SCAN+rVV10": {"on_each_member's_sign": {"agree": 3, "disagree": 0}, "on_each_pair's_order": {"agree": 3, "disagree": 0}, "mean_difference": -0.164, "mean_absolute_difference_as_percent_of_the_mean_size": 24.5, "mean_absolute_difference_in_changes_between_members_as_percent_of_their_mean_size": 19.7}, "PBEsol against r²SCAN+rVV10": {"on_each_member's_sign": {"agree": 3, "disagree": 0}, "on_each_pair's_order": {"agree": 3, "disagree": 0}, "mean_difference": -0.187, "mean_absolute_difference_as_percent_of_the_mean_size": 28.1, "mean_absolute_difference_in_changes_between_members_as_percent_of_their_mean_size": 34.8}, "LDA against r²SCAN+rVV10": {"on_each_member's_sign": {"agree": 3, "disagree": 0}, "on_each_pair's_order": {"agree": 3, "disagree": 0}, "mean_difference": -0.104, "mean_absolute_difference_as_percent_of_the_mean_size": 15.6, "mean_absolute_difference_in_changes_between_members_as_percent_of_their_mean_size": 28.8}, "one-shot HSE06 against r²SCAN+rVV10": {"on_each_member's_sign": {"agree": 3, "disagree": 0}, "on_each_pair's_order": {"agree": 2, "disagree": 0, "too_close_to_tell": 1}, "mean_difference": -0.252, "mean_absolute_difference_as_percent_of_the_mean_size": 37.7, "mean_absolute_difference_in_changes_between_members_as_percent_of_their_mean_size": 40.9}}}, {"quantity": "the film's energy over the compound's usual crystal, against free HCl at 0 K, in meV per cation", "methods_and_checks": ["Single points, in VASP unless another code is named, on r²SCAN+rVV10 structures that the learned potential PET-MAD searched, at 0 K with static nuclei. One-shot HSE06 is HSE06's energy and levels on r²SCAN+rVV10's orbitals, without self-consistency. It hasn't been checked against measurements. A search with twice the effort, from another seed, found a lower form, by over 0.02 J/m², in 3 of 34 films with an ending or moved ions that keep their phase. The largest gain was 0.09 J/m², or 8% of their mean surface energy. The records give the forms so found, but a film with no such start may have missed as much."], "members": [{"member": "HfO2", "r²SCAN+rVV10": 203.8, "r²SCAN": 154.3, "PBEsol": 146.1, "LDA": 170.6, "one-shot HSE06": 126.8}, {"member": "ZrO2", "r²SCAN+rVV10": 187.9, "r²SCAN": 141.5, "PBEsol": 135.8, "LDA": 159.9, "one-shot HSE06": 117.4}, {"member": "Hf0.5Zr0.5O2", "r²SCAN+rVV10": 195.5, "r²SCAN": 147.6, "PBEsol": 140.9, "LDA": 165.2, "one-shot HSE06": 121.8}], "agreement": {"margin": 3.0, "all methods": {"on_each_member's_sign": {"agree": 3, "disagree": 0}, "on_each_pair's_order": {"agree": 3, "disagree": 0}}, "r²SCAN against r²SCAN+rVV10": {"on_each_member's_sign": {"agree": 3, "disagree": 0}, "on_each_pair's_order": {"agree": 3, "disagree": 0}, "mean_difference": -47.9, "mean_absolute_difference_as_percent_of_the_mean_size": 24.5, "mean_absolute_difference_in_changes_between_members_as_percent_of_their_mean_size": 19.5}, "PBEsol against r²SCAN+rVV10": {"on_each_member's_sign": {"agree": 3, "disagree": 0}, "on_each_pair's_order": {"agree": 3, "disagree": 0}, "mean_difference": -54.8, "mean_absolute_difference_as_percent_of_the_mean_size": 28.0, "mean_absolute_difference_in_changes_between_members_as_percent_of_their_mean_size": 35.2}, "LDA against r²SCAN+rVV10": {"on_each_member's_sign": {"agree": 3, "disagree": 0}, "on_each_pair's_order": {"agree": 3, "disagree": 0}, "mean_difference": -30.5, "mean_absolute_difference_as_percent_of_the_mean_size": 15.6, "mean_absolute_difference_in_changes_between_members_as_percent_of_their_mean_size": 32.7}, "one-shot HSE06 against r²SCAN+rVV10": {"on_each_member's_sign": {"agree": 3, "disagree": 0}, "on_each_pair's_order": {"agree": 3, "disagree": 0}, "mean_difference": -73.7, "mean_absolute_difference_as_percent_of_the_mean_size": 37.7, "mean_absolute_difference_in_changes_between_members_as_percent_of_their_mean_size": 40.9}}}, {"quantity": "the film's gap, in eV", "methods_and_checks": ["Single points, in VASP unless another code is named, on r²SCAN+rVV10 structures that the learned potential PET-MAD searched, at 0 K with static nuclei. One-shot HSE06 is HSE06's energy and levels on r²SCAN+rVV10's orbitals, without self-consistency. The crystals' ionisation energies in HSE06, one-shot or self-consistent, against 9 from photoemission on oxides and GaN: 7% off on average (our mark is 10%), and 3 are too large in size; the changes between them are 71% off (mark 50%), and 24 of 27 go the right way. This missed our marks. A search with twice the effort, from another seed, found a lower form, by over 0.02 J/m², in 3 of 34 films with an ending or moved ions that keep their phase. The largest gain was 0.09 J/m², or 8% of their mean surface energy. The records give the forms so found, but a film with no such start may have missed as much. With hydrogen on the faces, the levels depend on which of several nearly tied arrangements is lowest. In 33 of our first 94 watered films with several forms, those within 0.1 eV of each other differed by over 0.5 eV in the vacuum's step, and by up to 1.9 eV, or 30% of an ionisation energy. One-shot gaps are wider than self-consistent ones by 10% in TiO2, 32% in CeO2, and within 5% of them in our other compounds that had both."], "members": [{"member": "HfO2", "r²SCAN+rVV10": 4.68, "one-shot HSE06": 5.89}, {"member": "ZrO2", "r²SCAN+rVV10": 4.28, "one-shot HSE06": 5.46}, {"member": "Hf0.5Zr0.5O2", "r²SCAN+rVV10": 4.38, "one-shot HSE06": 5.58}], "agreement": {"margin": 0.05, "one-shot HSE06 against r²SCAN+rVV10": {"on_each_member's_sign": {"agree": 3, "disagree": 0}, "on_each_pair's_order": {"agree": 3, "disagree": 0}, "mean_difference": 1.2, "mean_absolute_difference_as_percent_of_the_mean_size": 26.9, "mean_absolute_difference_in_changes_between_members_as_percent_of_their_mean_size": 7.5}}}, {"quantity": "the crystal's ionisation energy through the film's faces, as their mean, in eV", "methods_and_checks": ["Single points, in VASP unless another code is named, on r²SCAN+rVV10 structures that the learned potential PET-MAD searched, at 0 K with static nuclei. One-shot HSE06 is HSE06's energy and levels on r²SCAN+rVV10's orbitals, without self-consistency. The crystals' ionisation energies in HSE06, one-shot or self-consistent, against 9 from photoemission on oxides and GaN: 7% off on average (our mark is 10%), and 3 are too large in size; the changes between them are 71% off (mark 50%), and 24 of 27 go the right way. This missed our marks. A search with twice the effort, from another seed, found a lower form, by over 0.02 J/m², in 3 of 34 films with an ending or moved ions that keep their phase. The largest gain was 0.09 J/m², or 8% of their mean surface energy. The records give the forms so found, but a film with no such start may have missed as much. With hydrogen on the faces, the levels depend on which of several nearly tied arrangements is lowest. In 33 of our first 94 watered films with several forms, those within 0.1 eV of each other differed by over 0.5 eV in the vacuum's step, and by up to 1.9 eV, or 30% of an ionisation energy. One-shot gaps are wider than self-consistent ones by 10% in TiO2, 32% in CeO2, and within 5% of them in our other compounds that had both."], "members": [{"member": "HfO2", "r²SCAN+rVV10": 7.98, "one-shot HSE06": 8.71}, {"member": "ZrO2", "r²SCAN+rVV10": 8.0, "one-shot HSE06": 8.73}, {"member": "Hf0.5Zr0.5O2", "r²SCAN+rVV10": 7.99, "one-shot HSE06": 8.72}], "agreement": {"margin": 0.05, "one-shot HSE06 against r²SCAN+rVV10": {"on_each_member's_sign": {"agree": 3, "disagree": 0}, "on_each_pair's_order": {"agree": 0, "disagree": 0, "too_close_to_tell": 3}, "mean_difference": 0.73, "mean_absolute_difference_as_percent_of_the_mean_size": 9.1, "mean_absolute_difference_in_changes_between_members_as_percent_of_their_mean_size": null}}}, {"quantity": "the energy of the change from the bare film, against free HCl at 0 K, in eV for each (HCl taken up)", "methods_and_checks": ["Single points, in VASP unless another code is named, on r²SCAN+rVV10 structures that the learned potential PET-MAD searched, at 0 K with static nuclei. One-shot HSE06 is HSE06's energy and levels on r²SCAN+rVV10's orbitals, without self-consistency. It hasn't been checked against measurements. A search with twice the effort, from another seed, found a lower form, by over 0.02 J/m², in 3 of 34 films with an ending or moved ions that keep their phase. The largest gain was 0.09 J/m², or 8% of their mean surface energy. The records give the forms so found, but a film with no such start may have missed as much."], "members": [{"member": "HfO2", "r²SCAN+rVV10": -2.985, "r²SCAN": -2.841, "PBEsol": -2.633, "LDA": -2.898, "one-shot HSE06": -2.741}, {"member": "ZrO2", "r²SCAN+rVV10": -2.762, "r²SCAN": -2.63, "PBEsol": -2.442, "LDA": -2.72, "one-shot HSE06": -2.579}, {"member": "Hf0.5Zr0.5O2", "r²SCAN+rVV10": -2.866, "r²SCAN": -2.729, "PBEsol": -2.531, "LDA": -2.801, "one-shot HSE06": -2.655}], "agreement": {"margin": 0.03, "all methods": {"on_each_member's_sign": {"agree": 3, "disagree": 0}, "on_each_pair's_order": {"agree": 3, "disagree": 0}}, "r²SCAN against r²SCAN+rVV10": {"on_each_member's_sign": {"agree": 3, "disagree": 0}, "on_each_pair's_order": {"agree": 3, "disagree": 0}, "mean_difference": 0.138, "mean_absolute_difference_as_percent_of_the_mean_size": 4.8, "mean_absolute_difference_in_changes_between_members_as_percent_of_their_mean_size": 5.4}, "PBEsol against r²SCAN+rVV10": {"on_each_member's_sign": {"agree": 3, "disagree": 0}, "on_each_pair's_order": {"agree": 3, "disagree": 0}, "mean_difference": 0.336, "mean_absolute_difference_as_percent_of_the_mean_size": 11.7, "mean_absolute_difference_in_changes_between_members_as_percent_of_their_mean_size": 14.3}, "LDA against r²SCAN+rVV10": {"on_each_member's_sign": {"agree": 3, "disagree": 0}, "on_each_pair's_order": {"agree": 3, "disagree": 0}, "mean_difference": 0.0647, "mean_absolute_difference_as_percent_of_the_mean_size": 2.3, "mean_absolute_difference_in_changes_between_members_as_percent_of_their_mean_size": 20.2}, "one-shot HSE06 against r²SCAN+rVV10": {"on_each_member's_sign": {"agree": 3, "disagree": 0}, "on_each_pair's_order": {"agree": 3, "disagree": 0}, "mean_difference": 0.213, "mean_absolute_difference_as_percent_of_the_mean_size": 7.4, "mean_absolute_difference_in_changes_between_members_as_percent_of_their_mean_size": 27.4}}}, {"quantity": "the mean surface stress, in N/m", "methods_and_checks": ["Single points, in VASP unless another code is named, on r²SCAN+rVV10 structures that the learned potential PET-MAD searched, at 0 K with static nuclei. One-shot HSE06 is HSE06's energy and levels on r²SCAN+rVV10's orbitals, without self-consistency. It hasn't been checked against measurements. A search with twice the effort, from another seed, found a lower form, by over 0.02 J/m², in 3 of 34 films with an ending or moved ions that keep their phase. The largest gain was 0.09 J/m², or 8% of their mean surface energy. The records give the forms so found, but a film with no such start may have missed as much."], "members": [{"member": "HfO2", "r²SCAN+rVV10": 0.1}, {"member": "ZrO2", "r²SCAN+rVV10": -0.02}, {"member": "Hf0.5Zr0.5O2", "r²SCAN+rVV10": 0.01}]}]}